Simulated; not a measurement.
{"formula": "HgGaAlTe2Se2", "space_group": "C2", "property": "orbital make-up of the electronic states", "method": {"name": "r²SCAN+rVV10, with Löwdin's projections of the states", "program": "our DFT code", "known_error": "In our tests on 61 crystals, our DFT code and VASP agreed within 0.05 eV on a centre and 1 point on a share nine times in ten, but another choice of orbitals often changes a share by 10 to 60% of itself, and typically moves a centre by 0.1 eV, or by 0.3 for an early metal's d and 0.7 for a metal's p."}, "notes": ["Our DFT code projects the states on free atoms' orbitals, made orthogonal by Löwdin's method, and our own script averages over energy, so counts and shares are approximate.", "A shell's centre is the mean energy of the middle 80% of its filled states, over all its element's atoms, and its marks are the means around their 10% and 90% points. Its count includes its share of the bonds, so a formally empty shell has one too.", "Energies are from the valence-band top, and states are counted down to −17 eV. A shell may have gaps between its marks, so its centre is a mean and needn't be a level. Weight in a distant band can pull a mark far out, and the centre too.", "The shares of the highest filled and the lowest empty state are means over any states that are degenerate with them. Those within 0.3 eV can differ, since a flatter band nearby can outweigh that state.", "These states are calculated without spin–orbit coupling, which would split Hg 5d, Se 4p and Te 5p.", "The remaining notes are on the crystal's structure and ground state.", "Without spin–orbit coupling, a narrow gap in r²SCAN+rVV10 of a compound of Sb, Te, Hg or Tl can be too wide as well as too narrow.", "With spin–orbit coupling a gap in r²SCAN+rVV10 is usually too narrow, so it needn't be nearer the real one than the gap without."], "caution": "Some of these results are doubtful; see the notes after them.", "values": {"filled_shells": {"Hg 5d": {"electrons_per_atom": 10.0, "centre_eV": -6.67, "lower_mark_eV": -6.9, "upper_mark_eV": -5.8}, "Ga 4s": {"electrons_per_atom": 1.1, "centre_eV": -7.03, "lower_mark_eV": -12.7, "upper_mark_eV": -4.0}, "Ga 4p": {"electrons_per_atom": 1.8, "centre_eV": null, "lower_mark_eV": null, "upper_mark_eV": -1.4}, "Al 3p": {"electrons_per_atom": 1.8, "centre_eV": null, "lower_mark_eV": null, "upper_mark_eV": -1.5}, "Te 5s": {"electrons_per_atom": 1.7, "centre_eV": -10.76, "lower_mark_eV": -11.4, "upper_mark_eV": -5.8}, "Te 5p": {"electrons_per_atom": 4.4, "centre_eV": -2.15, "lower_mark_eV": -5.4, "upper_mark_eV": -0.5}, "Se 4p": {"electrons_per_atom": 4.6, "centre_eV": -2.6, "lower_mark_eV": -5.7, "upper_mark_eV": -0.8}}, "shares_within_0.3_eV_of_the_valence_band_top_percent": {"Te 5p": 64, "Se 4p": 25, "Ga 4p": 2, "Hg 5d": 2, "Te 5s": 2, "Al 3p": 1, "the rest": 3}, "shares_within_0.3_eV_of_the_conduction_band_bottom_percent": {"Se 4p": 14, "Te 5p": 14, "Ga 4s": 14, "Al 3p": 7, "Ga 4p": 4, "Te 5s": 2, "the rest": 45}, "shares_of_the_highest_filled_state_percent": {"Te 5p": 61, "Se 4p": 30, "Hg 5d": 2, "Te 5s": 2, "Ga 4p": 2, "Al 3p": 1, "the rest": 3}, "shares_of_the_lowest_empty_state_percent": {"Ga 4s": 15, "Se 4p": 12, "Al 3p": 10, "Te 5p": 10, "Ga 4p": 4, "the rest": 48}}, "structure": {"cell": {"a": 8.352, "b": 11.125, "c": 5.971, "beta": 133.38}, "sites": [["Hg", "2a", 0, 0, 0], ["Ga", "2a", 0, 0.49, 0], ["Al", "2b", 0, 0.2589, 0.5], ["Te", "4c", 0.2144, 0.6387, 0.4669], ["Se", "4c", 0.2279, 0.3587, 0.9913]], "relaxed_in": "r²SCAN+rVV10", "starting_structure": "a calculated one from the Open Quantum Materials Database"}, "ground_state": {"method": "r²SCAN+rVV10", "program": "our DFT code", "energy_above_hull_meV_per_atom": 43, "magnetic_order": "none"}, "notes_on_the_results": {"notes": ["Part of Ga 4p lies far down, among the s bands, which pull its lower mark down to −12.4 eV, and can pull its centre too, which comes out at −5.03 eV, so neither is given as a value.", "Part of Al 3p lies far down, among the s bands, which pull its lower mark down to −12.6 eV, and can pull its centre too, which comes out at −5.24 eV, so neither is given as a value.", "The rest of the states lies in shells that aren't named, such as most elements' outer s, or in no orbital, as between the atoms. At the conduction-band bottom it is so large that the named shells are a poor description. Most metals' empty p shells aren't projected on, so their neighbours' counts and shares take in part of that weight."]}, "run_times": {"this_property": ["Our DFT code, r²SCAN+rVV10 single point with density of states (7 atoms, 5×5×5 k-mesh, 11×11×11 k-mesh for the density of states): 72 s on 16 vCPUs (Intel Xeon)."]}}